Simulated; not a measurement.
{"formula": "Ba2Rh2In3", "space_group": "C2/m", "property": "surface energy and work function", "of": {"face": "(0 0 1)", "termination": "half a plane of In, with Rh at 1.52 Å beneath it as cut"}, "method": {"name": "r²SCAN on a slab", "program": "dft", "known_error": "In our r²SCAN tests, work functions were 0.2 eV too low on average and up to 0.7 (37 faces of 16 crystals), and five elements' mean surface energies within 21% of measurement; compounds' are untested."}, "notes": ["The surface stress is rough: in our test on one face of a metal, it went from 0.8 to 1.9 N/m with the mesh and the thickness.", "The cut leaves half of one plane on each side, and a face that ends in a whole plane can have very different values.", "The slab is bare and stoichiometric. A learned potential (PET-OMat) chose its cut and starting positions, from which r²SCAN relaxed it. A reconstruction may have been missed, and no other thickness was tried."], "structure": {"cell": {"a": 11.587, "b": 4.377, "c": 8.278, "beta": 118.2}, "sites": [["Ba", "4i", 0.3603, 0, 0.2335], ["Rh", "4i", 0.3826, 0, 0.7914], ["In", "2a", 0, 0, 0], ["In", "4i", 0.1492, 0, 0.4385]], "relaxed_in": "r²SCAN", "starting_structure": "a calculated one from the Alexandria database", "slab": {"atoms": 28, "thickness_A": 14.6, "surface_cell": {"a": 6.19, "b": 8.75, "gamma": 69.3}}}, "values": {"surface_energy_J_per_m2": 0.77, "work_function_eV": 3.32, "tensile_surface_stress_averaged_over_directions_N_per_m": 0.4, "outer_atoms_move_out_from_slab_middle_A": {"In": -0.23}}, "ground_state": {"method": "r²SCAN", "program": "dft", "energy_above_hull_meV_per_atom": 12, "magnetic_order": "none"}, "notes_on_the_results": {"notes": ["The cut breaks 11.8 Ba–In (3.68 to 3.76 Å), 7.9 Ba–Rh (3.79 Å), 7.9 Rh–In (2.72 Å), 3.9 In–In (3.20 Å) and 3.9 Rh–Rh (3.23 Å) bonds per nm², for the two new faces together.", "Another cut of this face gives 0.79 J/m², as the mean of its two sides."]}, "run_times": {"this_property": ["The learned potential PET-OMat, first guess at the structure, which DFT may not use (7 atoms): 9 s on 4 vCPUs (AMD EPYC).", "The learned potential PET-OMat, screening and relaxations of candidate slabs, 3 runs (at most 112 atoms): from 30 s (1 face) to 3.1 min (14 faces) on 16 vCPUs (AMD EPYC), summing to 4.2 min.", "r²SCAN relaxation in a fixed cell, 4 runs (cell with vacuum): from 21 s (14 atoms, 81 k-points, 5 steps) to 2.4 min (28 atoms, 30 k-points, 5 steps) on 16 vCPUs, summing to 5.5 min.", "r²SCAN single point, 8 runs: from 25 s (7 atoms, 1,260 k-points) to 88 s (28 atoms, 63 k-points, cell with vacuum) on 16 vCPUs, summing to 7.1 min.", "Together these used 4.5 vCPU-hours.", "These runs were for 4 cuts of its faces together."]}}